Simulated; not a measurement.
{"formula": "Mg2Ge", "space_group": "Fm-3m", "property": "the elastic constants, and the bulk, shear and Young's moduli", "method": {"name": "small strains, starting from the crystal as relaxed in BEEF-vdW", "program": "VASP 6.6.1", "run_in": "BEEF-vdW", "as_run": ["VASP strained the relaxed crystal, in BEEF-vdW."], "in_general": "The cell is strained slightly along each independent direction, its atoms are relaxed, and the elastic constants are read from the stresses, in the ground state's own method and magnetic order. The moduli are Hill's means for a dense polycrystal at 0 K. They say how a perfect crystal gives at first, and nothing of when it yields or breaks. Our DFT code, VASP or ABINIT gives the forces and stresses, and our own scripts fit the constants to them. Outside our DFT code they also relax the atoms, and they correct VASP's stress for its cutoff."}, "notes": ["VASP strained the relaxed crystal, in BEEF-vdW."], "structure": {"cell": {"a": 6.438}, "sites": [["Mg", "8c", 0.25, 0.25, 0.25], ["Ge", "4a", 0, 0, 0]], "relaxed_in": "BEEF-vdW", "starting_structure": "a measured one from the Crystallography Open Database"}, "values": {"bulk_modulus_in_GPa": 50, "shear_modulus_in_GPa": 43, "Young's_modulus_in_GPa": 100}, "notes_on_the_results": {"notes": ["Elastic constants in GPa (atoms relaxed under strains of about 1%): C₁₁ = 107, C₁₂ = 21.3, C₄₄ = 42.9.", "A polycrystal, by Hill's mean: bulk modulus 49.8 GPa, shear modulus 42.8 GPa, Young's modulus 99.8 GPa, Poisson's ratio 0.17."]}, "run_times": {"this_calculation": ["The learned potential PET-OMat, finite-difference Hessian to precondition DFT's relaxation, 2 runs (3 atoms): 8 to 9 s each on 4 vCPUs (AMD EPYC).", "VASP, BEEF-vdW relaxation in a fixed cell for the elastic constants, 2 runs (3 atoms, 16×16×16 k-mesh): 4.6 min (3 steps) and 4.7 min (2 steps) on 16 vCPUs (AMD EPYC).", "Together these used 2.5 vCPU-hours."]}}